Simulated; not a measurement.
{"formula": "CsLu7Se11", "space_group": "Cmce", "property": "the gap and the moments in a hybrid functional", "method": {"name": "a hybrid functional, starting from the crystal as relaxed in r²SCAN+rVV10", "program": "dft", "settings": {"hybrid": "r2SCANh"}, "run_in": "r²SCANh", "as_run": ["The DFT code calculated the crystal as relaxed in r²SCAN+rVV10, with no atom moved, in r²SCANh, which has 10% exact exchange at every range, with the rest of exchange and correlation from r²SCAN."], "in_general": "Bands and any moments are made self-consistent in the hybrid from the ground state's magnetic order, with atoms held and without spin–orbit coupling. The less a crystal screens, the more exact exchange it needs. In our tests against 125 nonmagnetic solids' measured gaps, HSE06 was mostly nearer where PBE0 gave under 5 eV, which averaged 0.5 too wide. PBE0 was nearer above. Beyond 6.5 eV both fell short. The DFT code gives the levels and the moments, and our own scripts find the band edges among them."}, "notes": ["The DFT code calculated the crystal as relaxed in r²SCAN+rVV10, with no atom moved, in r²SCANh, which has 10% exact exchange at every range, with the rest of exchange and correlation from r²SCAN."], "values": {"band_gap_by_r²SCANh_in_eV": 2.34}, "structure": {"cell": {"a": 15.807, "b": 13.809, "c": 19.452}, "sites": [["Cs", "8f", 0, 0.0863, 0.094], ["Lu", "8c", 0.25, 0.25, 0], ["Lu", "8d", 0.375, 0, 0], ["Lu", "8f", 0, 0.0945, 0.675], ["Lu", "16g", 0.1266, 0.1741, 0.3284], ["Lu", "16g", 0.2458, 0.0817, 0.8404], ["Se", "8e", 0.25, 0.2597, 0.25], ["Se", "8f", 0, 0.0763, 0.4111], ["Se", "8f", 0, 0.2382, 0.2463], ["Se", "16g", 0.1243, 0.1639, 0.582], ["Se", "16g", 0.1261, 0.1702, 0.9174], ["Se", "16g", 0.1286, 0.0012, 0.7469], ["Se", "16g", 0.2471, 0.0858, 0.4171]], "relaxed_in": "r²SCAN+rVV10", "starting_structure": "a measured one from the Crystallography Open Database"}, "notes_on_the_results": {"notes": ["Band gap (r²SCANh): 2.34 eV, indirect, from Γ to the zone-boundary point k = (1, 0, 0). The least direct gap is 2.46 eV, at the zone-boundary point k = (1, 0, 0). r²SCAN+rVV10's own gap is 1.77 eV, and its least direct gap is 1.89 eV. Here k is in the reciprocal axes of the conventional cell."]}, "run_times": {"this_calculation": ["r²SCANh single point (76 atoms, 4 k-points): 99 s on 32 vCPUs (AMD EPYC)."]}}